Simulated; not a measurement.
{"formula": "BaPdAu2", "space_group": "R-3m", "property": "Bader charges", "method": {"name": "r²SCAN, with Bader's analysis of the density", "program": "our DFT code", "known_error": "In our tests on over 100 crystals, our DFT code's and VASP's mean charges of an element differed by 0.01 e in the median, and by about 0.3 e at most, in perchlorates, where our DFT code's match a calculation with all the electrons."}, "notes": ["A Bader charge is not an oxidation state: in a salt it's usually smaller, and in an alloy it also counts how the atoms share the space.", "Our own script averages the atoms' charges, and gives any maximum of the density on a bond between two like atoms of a non-metal or metalloid to those atoms.", "Electrons between the atoms, as in an electride, count as an atom's unless the density has a maximum there.", "The values leave out spin–orbit coupling."], "structure": {"cell": {"a": 4.67, "c": 16.274}, "sites": [["Ba", "3a", 0, 0, 0], ["Pd", "3b", 0, 0, 0.5], ["Au", "6c", 0, 0, 0.1978]], "relaxed_in": "r²SCAN", "starting_structure": "a calculated one from the Alexandria database"}, "values": {"mean_charges_e": {"Ba": 1.39, "Pd": -0.26, "Au": -0.56}, "mean_basin_volumes_Å3": {"Ba": 27.8, "Pd": 23.0, "Au": 25.8}}, "ground_state": {"method": "r²SCAN", "program": "our DFT code", "energy_above_hull_meV_per_atom": 100, "magnetic_order": "none"}, "run_times": {"this_property": ["Our DFT code, r²SCAN single point with Bader charges (4 atoms, 1,960 k-points): 21 s on 4 vCPUs (Intel Xeon)."]}}